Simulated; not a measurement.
{"formula": "ZrTi2Te", "space_group": "Cmcm", "property": "plasma frequency and Fermi velocity", "method": {"name": "r²SCAN", "program": "The DFT code and BoltzTraP2 26.3.1", "known_error": "In our tests on 28 metals, its plasma frequencies missed the measured ones by 13% in the median and were mostly too high, most of all in the magnets Fe and FeSn, at 1.7 and 2.6 times the measured."}, "notes": ["BoltzTraP2 interpolated the bands from 11737 irreducible k-points. The sums over the Fermi surface are at 300 K, without spin–orbit coupling. The plasma frequency is Drude's, unscreened. All electrons are taken to have one mean free path λ, which isn't calculated. Correlations that make electrons heavier are left out."], "caution": "The crystal's structure or ground state is in some doubt; see the notes after the results.", "values": {"plasma_frequency_eV": 2.06, "rms_fermi_velocity_1e5_m_per_s": 2.17, "resistivity_times_mean_free_path_1e-16_ohm_m2": 27.4, "lowest_plasma_frequency_eV": 1.89, "highest_plasma_frequency_eV": 2.16, "resistivity_times_mean_free_path_along_best_axis_1e-16_ohm_m2": 24.9, "resistivity_times_mean_free_path_along_worst_axis_1e-16_ohm_m2": 30.7}, "structure": {"cell": {"a": 3.705, "b": 10.336, "c": 8.323}, "sites": [["Zr", "4c", 0, 0.0493, 0.25], ["Ti", "8f", 0, 0.3678, 0.0396], ["Te", "4c", 0, 0.7674, 0.25]], "relaxed_in": "r²SCAN", "starting_structure": "a calculated one from the Alexandria database"}, "ground_state": {"method": "r²SCAN", "program": "dft", "energy_above_hull_meV_per_atom": 55, "magnetic_order": "none"}, "notes_on_the_results": {"notes": ["The plasma frequency is 2.16 eV along a, 2.13 along c and 1.89 along b, with a root mean square of 2.06. On their own k-mesh, these sums have 0.69 states per eV and atom at the Fermi level.", "The resistivity times λ is 24.9 × 10⁻¹⁶ Ω m² along a, 27.1 along c and 30.7 along b, with a harmonic mean of 27.4.", "The remaining notes are on the crystal's structure and ground state.", "Another structure of this formula, one from Alexandria in space group Cmcm too but with its atoms arranged differently, lies 51 meV per atom below the crystal."]}, "run_times": {"this_property": ["r²SCAN single point with band energies (8 atoms, 288 k-points, bands at 88 k-points): 37 s on 4 vCPUs (Intel Xeon).", "r²SCAN single point with band energies, 16 runs (8 atoms, 288 k-points): from 7 s (bands at 320 k-points) to 60 s (bands at 1,957 k-points) on 16 vCPUs, summing to 6.5 min.", "BoltzTraP2, band interpolation and Boltzmann transport, 4 runs (8 atoms, 7 bands): from 4 s (88 irreducible k-points) to 12 s (1,540 irreducible k-points) on 4 vCPUs (Intel Xeon), summing to 25 s.", "BoltzTraP2, band interpolation and Boltzmann transport, 2 runs (8 atoms, 7 bands): 54 s (4,184 irreducible k-points) and 7.8 min (11,737 irreducible k-points) on 32 vCPUs.", "Together these used 6.4 vCPU-hours."]}}